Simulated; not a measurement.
{"film": "amorphous InGaZnO₄ of low density (4.75 g/cm³)", "defect": "one added H", "method": "Plane-wave PAW DFT in VASP 6.6.1, with the potentials In_d, Ga_d_GW, Zn, O and H, at 450 eV, in a periodic amorphous cell of about 72 metal atoms, made self-consistent at the one k-point (¼, ¼, ¼). Each run begins with a rough one in PBEsol, which in a charged cell gives a BRMIX warning, as it starts from neutral atoms. Every run is a single point at a structure that r²SCAN relaxed in our DFT code, in a cell that a learned potential had quenched. A defect's structure is a minimum from a search about one site. It needn't be the lowest there, nor its charge the stable one. The cell has one defect for about 100 O, and a uniform background cancels any charge. Its O are matched to the perfect film's by the least movement, which also names any vacant site, and a distance from the defect is from the nearest of that site and its H. The O K edge is the absorption of X-rays by one O's 1s electron, in the dipole approximation, as the mean of three polarisations. The cell is made self-consistent, without spin, with a whole 1s electron or half of one taken from that O and from the cell, in the meta-GGA r²SCAN or LAK. With that density held, the empty levels are found at four special k-points. A line's energy is its level, plus the cost in total energy of the whole hole in the same functional, plus one constant for each method, which puts crystalline ZnO's highest peak at 537.6 eV, the median of seven published spectra, which span 1.1 eV. Lines are Gaussians, 1 eV wide at half height, and there are no vibrations or excitations of a second electron. Everything is for 528 to 548 eV. The edge is where the cross-section first reaches 0.25 Mb, the mean energy is weighted by it, and a peak is a maximum that stands out by 3% of the highest. An initial-state shift is the depth of r²SCAN's 1s level with no hole, less the mean in the perfect cell. For that, the levels of the half of the atoms that lie furthest from the defect are aligned with the perfect cell's. The O is the hydroxyl's, or at a vacancy the one within 4 Å whose level the vacancy changes most, up or down. It's compared with the O at the same site of the perfect film. A film's spectrum would be the mean over all its O. The initial-state shifts aren't corrected for the charged defect's periodic images or background. In, Ga and Zn count as bonded to O within 2.65, 2.35 and 2.5 Å, and to H within 2.45, 2.2 and 2.25, and H to O within 1.3.", "film's_making": "The film is modelled by 8 cubic, periodic and stoichiometric cells of 168 atoms, with no surface and no hydrogen of their own. A learned potential cooled each from a melt, at 10 K/ps from 1,900 to 700 K, in a swollen box that it then released, which left it less dense, with wider voids. r²SCAN relaxed the cells to zero pressure, though a cube keeps a shear stress of about 1 GPa, and aged them: it put a vacancy (neutral, and +2) or a proton at each O, or a hydride beside each metal atom, relaxed, undid that and relaxed again, and kept any form that was over 0.04 eV lower with no O–O or metal–metal bond. A wider search can still find lower ones. A sputtered or ALD film isn't made so, and its structure may differ.", "known_errors": "At three sites in r²SCAN with a whole hole, a 3×3×3 mesh in place of the four k-points changed the cross-section by 1% on average, and moved the edge and peaks by at most 0.1 eV, though a faint peak can come or go. No larger cell was tried, and no second code has repeated a spectrum.", "lab_check": "Six measured peaks of crystalline β-Ga₂O₃, In₂O₃ and Mg(OH)₂ were compared with our nearest ones. On the scale that we had fixed beforehand, from the highest peaks of ZnO and MgO, r²SCAN's with a whole hole were 1.0 eV off on average, or 30% of the peaks' spacing, which misses our bar of 15%. That matched different peaks of MgO, so after seeing the spectra we set the scale here on ZnO alone. On it the miss is 0.5 eV (15%) with a whole hole in either functional, which is no fresh test. Half a hole does as well on the oxides, but gives no separate first peak in the hydroxide. The heights weren't checked, and we found no measured spectrum of a film like these or of a defect.", "series": "O K edges: added H atoms in amorphous InGaZnO₄ of low density (4.75 g/cm³)", "cell": {"name": "cell 2, site 110", "atoms_with_no_defect": "In24 Ga24 Zn24 O96", "side_Å": 13.91, "film's_density_g/cm³": 4.75}, "charge": "+1", "hydrogen_is": "a hydroxyl", "atoms_within_4_Å_of_the_defect_or_described_below,_by_their_numbers_in_this_cell,_xyz_in_Å": "H 168: 0.00 0.00 0.00; O 126: 0.73 0.39 0.52; O 148: -1.49 -0.54 -1.23; In 3: 2.20 0.81 -1.07; In 12: -0.62 0.60 2.47; O 76: 1.69 -1.13 -1.78; O 129: -1.16 2.16 1.20; Zn 50: 2.15 -0.62 1.60; In 10: -0.14 -2.09 -1.79; O 88: -2.35 -0.71 1.55; O 121: 0.37 -1.26 2.67; Zn 49: -1.13 -2.33 1.50; Zn 48: -0.02 3.02 -0.08; Zn 55: -3.09 0.01 -0.15; O 94: -0.35 -3.23 0.02; O 124: 1.45 2.70 -1.15; Ga 37: -1.80 -0.22 -3.03; O 101: 3.70 0.20 0.24; O 161: 2.80 -2.38 0.93", "O": "atom 126", "is": "a hydroxyl's O", "neighbours_(and_how_many_O_each_metal_has)": "Zn at 2.05 Å (5 O), In at 2.21 Å (5 O), In at 2.37 Å (6 O); H at 0.981 Å", "from_the_defect_Å": 0.98, "in_the_perfect_film": "Zn at 1.97 Å (5 O), Zn at 2.02 Å (4 O), In at 2.15 Å (5 O), In at 2.23 Å (6 O)", "moved_from_there_Å": 0.69, "initial-state_shift_in_r²SCAN_eV": 0.74, "of_which_the_change_from_the_perfect_film_eV": 1.0, "absorption_in_the_perfect_film": {"cross-section_in_Mb_at_every_0.5_eV_from_528_eV": {"r²SCAN, whole hole": "0.00 0.00 0.00 0.00 0.00 0.03 0.11 0.29 0.50 0.64 0.74 0.87 0.90 0.84 0.73 0.66 0.66 0.69 0.74 0.75 0.76 0.72 0.64 0.61 0.59 0.59 0.56 0.45 0.39 0.36 0.37 0.37 0.34 0.32 0.33 0.36 0.36 0.36 0.39 0.39 0.39", "r²SCAN, half a hole": "0.00 0.00 0.00 0.00 0.02 0.07 0.17 0.31 0.46 0.57 0.73 0.88 0.96 0.92 0.80 0.72 0.73 0.79 0.85 0.90 0.93 0.85 0.80 0.78 0.78 0.82 0.72 0.60 0.51 0.47 0.47 0.43 0.39 0.38 0.41 0.41 0.40 0.42 0.44 0.44 0.45", "LAK, whole hole": "0.00 0.00 0.00 0.00 0.01 0.04 0.14 0.33 0.55 0.68 0.77 0.84 0.82 0.76 0.69 0.67 0.67 0.69 0.72 0.72 0.70 0.65 0.59 0.56 0.55 0.58 0.52 0.43 0.39 0.36 0.37 0.36 0.34 0.32 0.34 0.36 0.36 0.36 0.38 0.39 0.39"}, "peaks_in_eV_(and_Mb)": {"r²SCAN, whole hole": "533.9 (0.90), 537.9 (0.76)", "r²SCAN, half a hole": "534.1 (0.97), 537.9 (0.93), 540.4 (0.82)", "LAK, whole hole": "533.6 (0.84), 537.2 (0.72), 540.5 (0.58)"}, "edge_eV": {"r²SCAN, whole hole": 531.4, "r²SCAN, half a hole": 531.31, "LAK, whole hole": 531.3}, "mean_energy_eV": {"r²SCAN, whole hole": 538.45, "r²SCAN, half a hole": 538.69, "LAK, whole hole": 538.41}}, "absorption_with_the_defect": {"cross-section_in_Mb_at_every_0.5_eV_from_528_eV": {"r²SCAN, whole hole": "0.00 0.00 0.00 0.00 0.00 0.00 0.00 0.00 0.01 0.06 0.18 0.36 0.53 0.70 0.87 0.99 1.13 1.20 1.12 1.04 1.08 1.03 0.92 0.87 0.74 0.58 0.52 0.51 0.49 0.50 0.50 0.46 0.38 0.31 0.27 0.31 0.38 0.37 0.34 0.35 0.34", "r²SCAN, half a hole": "0.00 0.00 0.00 0.00 0.00 0.00 0.00 0.01 0.03 0.10 0.19 0.32 0.44 0.52 0.55 0.64 0.81 0.90 0.87 0.95 1.16 1.19 1.19 1.25 1.13 0.93 0.84 0.78 0.74 0.74 0.73 0.63 0.48 0.36 0.35 0.41 0.43 0.40 0.41 0.41 0.38", "LAK, whole hole": "0.00 0.00 0.00 0.00 0.00 0.00 0.00 0.00 0.01 0.06 0.17 0.35 0.52 0.70 0.88 1.03 1.14 1.15 1.13 1.09 1.06 0.97 0.88 0.83 0.71 0.55 0.48 0.49 0.49 0.48 0.47 0.46 0.40 0.32 0.27 0.31 0.38 0.37 0.34 0.34 0.33"}, "peaks_in_eV_(and_Mb)": {"r²SCAN, whole hole": "536.4 (1.20), 538.1 (1.08), 546.2 (0.39)", "r²SCAN, half a hole": "536.5 (0.90), 539.5 (1.25), 545.8 (0.43)", "LAK, whole hole": "536.3 (1.16), 546.2 (0.38)"}, "edge_eV": {"r²SCAN, whole hole": 533.2, "r²SCAN, half a hole": 533.25, "LAK, whole hole": 533.23}, "mean_energy_eV": {"r²SCAN, whole hole": 539.18, "r²SCAN, half a hole": 539.89, "LAK, whole hole": 539.17}}, "change_from_the_perfect_film_eV": {"edge": {"r²SCAN, whole hole": 1.8, "r²SCAN, half a hole": 1.94, "LAK, whole hole": 1.93}, "mean energy": {"r²SCAN, whole hole": 0.73, "r²SCAN, half a hole": 1.2, "LAK, whole hole": 0.77}}, "run_times": ["r²SCAN ground state, with core levels and field gradients, in VASP, 2 runs (168 to 169 atoms): 542 to 545 s each on 16 vCPUs (Intel Xeon).", "r²SCAN single point with a core hole, and its absorption at that density, in VASP, 2 runs (168 to 169 atoms): 3,487 to 4,166 s each on 16 vCPUs (Intel Xeon).", "r²SCAN single point with half a core hole, and its absorption at that density, in VASP, 2 runs (168 to 169 atoms): 1,887 to 1,889 s each on 16 vCPUs (AMD EPYC, Intel Xeon).", "LAK single point with a core hole, and its absorption at that density, in VASP, 2 runs (168 to 169 atoms): 3,268 to 3,507 s each on 16 vCPUs (AMD EPYC).", "LAK ground state, with core levels and field gradients, in VASP, 2 runs (168 to 169 atoms): 690 to 876 s each on 16 vCPUs (AMD EPYC, Intel Xeon)."]}